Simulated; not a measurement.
{"material": "amorphous Sb₅₂Ge₁₈Te₂₀Se₁₀", "family": "selector and phase-change alloys", "design": {"base": "Sb", "second": "Se", "second_percent": 10, "third": "Te", "third_percent": 20, "fourth": "Ge", "fourth_percent": 18}, "nominal_atomic_percent": {"Ge": 18.0, "Sb": 52.0, "Se": 10.0, "Te": 20.0}, "method": "One cell of this glass, which learned potentials quenched from the melt and DFT then relaxed. One cell's values scatter about the glass's. The melts were cooled under a load, which was chosen to bring six trial glasses near their measured densities. So fast a quench leaves more disorder than a real glass has, and the composition may really crystallise or unmix. VASP then calculated the cells in r²SCAN+rVV10 at one k-point, without spin. A cell counts as relaxed if no force is over 0.15 eV/Å. A learned potential proposes how the ions follow a strain or a field, and directions in which it slides are pinned. That can leave one cell's modulus a fifth too high. The moduli are Voigt's averages, an upper bound. Neighbours are counted within 0.4 Å of the sum of their covalent radii but not across four-membered rings, and their means are over the atoms. The mean bond length averages each kind of bond's median. The formation energy is from the elements' crystals and molecules, whose runs had their own cutoff and k-meshes, with no correction. The electrons' responses are plain r²SCAN's. The spectrum is of independent electrons on a finer mesh, with the empty bands raised by HSE06's shift. Tauc's line is fitted where α is 100,000 to 400,000 per cm. The index is at 1550 nm, from that spectrum alone. The index leaves out the defects' absorption, below the Tauc gap or under 0.25 eV in r²SCAN. A nearly gapless cell's index can be a fifth from the others'.", "check_against_measurements": {"summary": "Against measurements on chalcogenide films and glasses, this method's mean error, and its root-mean-square error in a change, were: density 3% low and 4% (32 cases, and 1 with no value); Young's modulus 14% low and 20% (32 cases); index 7% high and 11% (18 cases); dielectric constant κ 4% high and 24% (8 cases, and 2 with no value); Tauc gap 22% low and 29% (27 cases). Over amorphous materials of all sorts, they were 1% high and 2% for 50 bond lengths, and 1% high and 13% for 53 coordination numbers. Between like materials the Tauc gap did no better than predicting no change. There were too few cases to judge dielectric constant κ. No formation energy or thermal conductivity was compared.", "properties": {"density": {"bar": "met", "least_change_taken_as_resolved": "10%"}, "Young's modulus": {"bar": "missed, with an error in a change of 20%, against a bar of 13% and 44% for predicting no change", "least_change_taken_as_resolved": "22%"}, "refractive index": {"bar": "missed, with an error in a change of 11%, against a bar of 3.5% and 22% for predicting no change", "least_change_taken_as_resolved": "13%"}, "mean bond length": {"bar": "missed, with an error in a change of 2.7% among films, against a bar of 2% and 22% for predicting no change", "least_change_taken_as_resolved": "4%"}, "mean coordination number": {"bar": "missed, with an error in a change of 13% (15% among films), against a bar of 10% and 69% for predicting no change", "least_change_taken_as_resolved": "17%"}}, "failed": {"Tauc gap, between like materials": "an error in a change of 29%, against a bar of 9% and 24% for predicting no change"}}, "atoms_in_the_cell": {"Ge": 18, "Sb": 52, "Se": 10, "Te": 20}, "density_g_per_cm3": 5.916, "youngs_modulus_gpa": 34.408, "mean_coordination": 2.98, "mean_bond_length_angstrom": 2.771, "formation_energy_ev_per_atom": 0.038, "bulk_modulus_gpa": 26.315, "shear_modulus_gpa": 13.419, "failures": [], "structure_from_the_learned_potential": {"cubic_cell_side_angstrom": 14.479, "positions_angstrom": {"Ge": [[3.47, 11.972, 4.271], [4.938, 3.457, 13.001], [6.627, 12.8, 8.743], [4.756, 6.612, 2.428], [9.953, 1.885, 9.089], [11.13, 5.135, 4.915], [5.786, 5.809, 13.08], [3.901, 5.203, 4.328], [1.883, 5.287, 0.434], [5.29, 8.751, 3.457], [5.708, 12.242, 3.306], [1.827, 12.647, 12.474], [5.33, 12.294, 10.813], [11.591, 8.017, 12.408], [6.22, 8.763, 9.527], [7.667, 6.826, 8.989], [9.068, 10.787, 10.487], [9.082, 10.005, 8.151]], "Sb": [[10.71, 11.156, 6.416], [9.224, 2.888, 12.52], [13.921, 13.268, 5.796], [6.766, 10.211, 11.754], [12.054, 7.435, 4.066], [1.621, 11.656, 7.998], [0.95, 0.667, 8.514], [10.561, 7.495, 1.443], [2.511, 3.03, 11.351], [2.327, 0.993, 5.996], [2.932, 11.101, 10.602], [2.877, 9.39, 4.426], [1.197, 5.112, 4.864], [7.62, 1.563, 10.476], [11.295, 1.67, 0.376], [7.843, 5.531, 11.382], [6.509, 10.455, 7.355], [10.207, 0.063, 12.503], [0.789, 7.182, 7.57], [7.909, 12.417, 4.819], [11.448, 10.657, 11.823], [7.268, 8.302, 5.171], [8.451, 14.232, 2.488], [3.734, 13.051, 6.667], [10.429, 0.593, 6.83], [5.757, 14.273, 12.546], [0.934, 10.696, 1.815], [7.878, 4.343, 2.16], [0.173, 3.291, 9.56], [4.507, 2.372, 7.248], [12.672, 10.581, 2.794], [13.507, 0.153, 1.459], [12.163, 4.721, 7.347], [6.878, 6.744, 0.83], [0.306, 8.06, 10.305], [6.408, 10.341, 1.577], [12.571, 8.975, 6.802], [13.288, 3.273, 13.454], [1.768, 13.298, 2.704], [0.334, 7.333, 3.241], [12.102, 13.054, 8.048], [14.375, 10.498, 5.179], [7.181, 4.743, 7.282], [12.561, 12.926, 13.718], [12.808, 2.068, 6.3], [1.248, 1.651, 13.663], [3.447, 13.525, 0.022], [3.0, 9.115, 7.324], [8.499, 5.655, 4.802], [13.892, 4.885, 1.395], [3.978, 7.686, 12.448], [11.721, 2.795, 3.672]], "Se": [[6.144, 3.646, 10.109], [5.824, 14.44, 2.372], [11.724, 1.77, 10.685], [4.246, 7.435, 9.851], [9.729, 7.702, 8.184], [8.884, 13.06, 9.692], [9.882, 4.238, 8.551], [12.768, 7.599, 0.022], [2.85, 7.352, 1.184], [10.299, 4.858, 1.253]], "Te": [[8.922, 2.055, 4.204], [10.574, 10.988, 0.25], [9.097, 7.694, 12.97], [4.91, 6.438, 6.432], [1.718, 5.867, 12.382], [2.312, 4.797, 8.446], [7.1, 2.426, 14.342], [13.315, 10.324, 9.413], [0.21, 10.793, 13.524], [8.937, 10.057, 3.556], [6.741, 0.448, 7.133], [14.454, 14.343, 11.704], [7.914, 12.913, 13.76], [11.958, 13.313, 3.484], [4.007, 10.755, 14.449], [12.541, 6.392, 10.642], [5.061, 2.907, 4.37], [3.504, 3.305, 0.875], [0.536, 2.918, 3.127], [3.462, 0.68, 9.919]]}}, "structure_relaxed_by_dft": {"cubic_cell_side_angstrom": 14.553, "positions_angstrom": {"Ge": [[3.483, 12.01, 4.334], [4.866, 3.425, 13.055], [6.682, 12.892, 8.798], [4.777, 6.677, 2.403], [10.051, 1.946, 9.197], [11.074, 5.286, 5.048], [5.724, 5.773, 13.055], [3.972, 5.195, 4.267], [1.882, 5.241, 0.41], [5.365, 8.784, 3.51], [5.751, 12.243, 3.353], [1.876, 12.698, 12.527], [5.41, 12.383, 10.89], [11.647, 8.19, 12.492], [6.231, 8.889, 9.595], [7.645, 6.913, 9.019], [9.151, 10.911, 10.483], [9.108, 10.093, 8.179]], "Sb": [[10.812, 11.231, 6.464], [9.177, 2.753, 12.579], [14.015, 13.395, 5.723], [6.89, 10.322, 11.839], [12.111, 7.538, 4.039], [1.729, 11.557, 8.073], [0.933, 0.759, 8.583], [10.352, 7.462, 1.258], [2.425, 3.071, 11.454], [2.333, 0.977, 6.045], [3.047, 11.111, 10.697], [2.924, 9.39, 4.486], [1.301, 5.057, 4.842], [7.607, 1.566, 10.432], [11.318, 1.517, 0.461], [7.822, 5.492, 11.367], [6.553, 10.583, 7.373], [10.306, 0.027, 12.587], [0.816, 7.19, 7.537], [7.991, 12.442, 4.812], [11.582, 10.802, 11.726], [7.308, 8.314, 5.271], [8.5, 14.237, 2.387], [3.76, 13.13, 6.75], [10.553, 0.619, 6.913], [5.805, 14.35, 12.654], [1.06, 10.721, 1.824], [7.846, 4.281, 2.064], [0.127, 3.388, 9.578], [4.58, 2.384, 7.183], [12.877, 10.625, 2.807], [13.617, 0.145, 1.508], [12.293, 4.795, 7.421], [6.827, 6.674, 0.737], [0.334, 8.127, 10.254], [6.491, 10.378, 1.59], [12.581, 8.953, 6.633], [13.141, 3.257, 13.498], [1.752, 13.347, 2.762], [0.301, 7.194, 3.187], [12.265, 13.126, 8.046], [14.537, 10.614, 5.311], [7.217, 4.792, 7.27], [12.644, 12.877, 13.904], [12.873, 2.169, 6.282], [0.961, 1.597, 13.547], [3.522, 13.655, 0.015], [3.098, 9.057, 7.367], [8.452, 5.68, 4.759], [14.021, 4.7, 1.511], [3.929, 7.702, 12.528], [11.598, 2.96, 3.728]], "Se": [[6.18, 3.74, 10.087], [5.858, 14.459, 2.423], [11.791, 1.828, 10.872], [4.306, 7.425, 9.958], [9.746, 7.8, 8.269], [8.953, 13.186, 9.698], [10.028, 4.292, 8.642], [12.696, 7.751, 0.102], [2.826, 7.356, 1.169], [10.267, 4.804, 1.142]], "Te": [[8.93, 2.048, 4.25], [10.688, 11.357, 0.747], [9.14, 7.814, 13.118], [4.932, 6.4, 6.423], [1.55, 6.028, 12.475], [2.327, 4.863, 8.474], [7.017, 2.372, 14.387], [13.578, 10.657, 9.697], [0.26, 10.809, 13.616], [9.027, 10.035, 3.654], [6.82, 0.461, 7.121], [14.474, 14.254, 11.642], [7.983, 12.973, 13.931], [12.052, 13.328, 3.524], [4.075, 10.874, 0.004], [12.556, 6.591, 10.632], [5.114, 2.874, 4.298], [3.529, 3.294, 0.866], [0.715, 2.757, 3.194], [3.448, 0.778, 9.969]]}}, "run_times": ["melt and quench on a learned NEP in LAMMPS, and an anneal on PET-MAD-S 1.6, 6 runs (100 atoms): 967 to 1,305 s each on 4 vCPUs (AMD EPYC).", "r²SCAN+rVV10 relaxation in VASP, 6 runs (100 atoms): 356 to 1,427 s each on 16 vCPUs (AMD EPYC, Intel Xeon).", "r²SCAN response to a field in VASP, with no result, 3 runs: 125 to 14,113 s each on 16 vCPUs (AMD EPYC).", "r²SCAN+rVV10 elastic constants in VASP, 6 runs (100 atoms): 683 to 985 s each on 16 vCPUs (AMD EPYC, Intel Xeon).", "HSE06 levels in VASP, 4 runs (100 atoms): 133 to 214 s each on 16 vCPUs (AMD EPYC, Intel Xeon).", "r²SCAN optical spectrum in VASP, 4 runs (100 atoms): 368 to 1,076 s each on 16 vCPUs (AMD EPYC, Intel Xeon).", "r²SCAN response to a field in VASP (100 atoms): 4,187 s on 16 vCPUs (AMD EPYC).", "r²SCAN+rVV10 force constants in VASP (100 atoms): 864 s on 16 vCPUs (Intel Xeon)."]}